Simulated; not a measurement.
{"formula": "ErAgTe2", "space_group": "P-42_1m", "property": "lattice thermal conductivity", "of": {"temperature_K": 300}, "method": {"name": "the phonons' Boltzmann equation with three-phonon, four-phonon and isotope scattering, and wave-like tunnelling between branches, on forces from r²SCAN+rVV10", "program": "Our DFT code, phono3py 4.13 and FourPhonon 1.3, with our own scripts for the force constants", "known_error": "In our test of r²SCAN near 300 K on 7 crystals with such strongly damped phonons, it was typically a factor of 1.4 from the measured value, and mostly too low."}, "notes": ["The crystal is taken as perfectly ordered, and any mixing of its elements on one kind of site, as in a solid solution, would usually lower the conductivity, and greatly if their masses differ widely.", "The conductivity is a mean over directions, for the perfect lattice as it is at 0 K, whether or not that survives to this temperature.", "The force constants were fitted to the forces in 140 randomly displaced supercells, with Born charges found by perturbation theory in our DFT code with r²SCAN.", "The strongest bonds set the cubic forces' share, which says little of a loosely held atom.", "The carriers' medians are weighted by the heat that each mode carries, and that of the free path needn't be the product of the other two. These medians follow whichever modes still carry the heat, so more scattering can raise them.", "Branches are counted from the lowest at each wavevector.", "The phonons' mesh has 1,215 wavevectors, and a listed mode's share of the heat is that of all its equivalent wavevectors together. The modes nearest Γ also stand for the longer waves that the mesh misses, so their shares, and those of the lowest frequencies, depend on the mesh.", "Tunnelling between branches is in the conductivity, and is left out of the shares of the heat and of the medians.", "The 4f levels of Er, which scatter phonons and hold heat in a real crystal, are left out.", "Wavevectors q are in the reciprocal axes of the conventional cell.", "Our tests of these vibrations against measurement had no crystal with a partly filled 4f shell in the core.", "The values leave out spin–orbit coupling.", "The remaining notes are on the crystal's structure and ground state.", "Only estimates put some other structures of this formula higher, so one may still be lower. They rest partly on a stored DFT result in VASP's r²SCAN+rVV10, shifted by a fit to the scale of our DFT code's r²SCAN+rVV10, and partly on a structure that a learned potential relaxed, and DFT didn't.", "Er is calculated as trivalent, with its 4f electrons held in the core, so their moment and levels are left out. Its PAW file is pslibrary's, regenerated with an added f projector that was set by agreement with VASP.", "r²SCAN+rVV10 puts Cu's and Ag's filled d levels too high, so such a compound's gap is typically 0.6 to 1.1 eV too narrow, and can close.", "The ground state's values with spin–orbit coupling are our DFT code's without it, plus the changes that VASP finds in r²SCAN, since our DFT code can't add it with our PAW files that hold 4f electrons in the core."], "caution": "Some of these results are doubtful; see the notes after them.", "values": {"conductivity_W_per_m_K": 1.2, "conductivity_by_axis_W_per_m_K": {"a": 1.3, "b": 1.3, "c": 1.2}, "isotopically_pure_conductivity_W_per_m_K": 1.2, "conductivity_in_100_nm_grains_W_per_m_K": 0.88, "conductivity_by_axis_within_one_100_nm_grain_W_per_m_K": {"a": 0.96, "b": 0.96, "c": 0.71}, "frequency_below_which_heat_is_carried_in_100_nm_grains_cm-1": {"50%": 32, "90%": 89}, "percent_of_heat_by_the_lowest_three_branches_in_100_nm_grains": 60, "lattice_thermal_diffusivity_mm2_per_s": 0.87, "isochoric_heat_capacity_MJ_per_m3_K": 1.42, "heat_carriers": {"median_free_path_nm": 33, "median_speed_km_per_s": 1.6, "median_lifetime_ps": 19, "percent_of_heat_capacity_that_carries_half_the_heat": 0.59}, "frequency_below_which_heat_is_carried_cm-1": {"50%": 23, "90%": 71}, "percent_of_heat_by_frequency_cm-1": {"0 to 10": 8, "10 to 20": 32, "20 to 30": 23, "30 to 40": 9, "40 to 50": 7, "50 to 60": 5, "60 to 70": 5, "70 to 80": 1, "80 to 90": 2, "90 to 100": 2, "over 100": 5}, "percent_of_heat_by_branch": {"1": 29, "2": 19, "3": 23, "4": 2, "5": 5, "6": 5, "7 to 24": 17}, "modes_that_carry_the_most_heat": [{"branch": 3, "at": "q = (0, 0, 1/15)", "equivalent_wavevectors": 2, "frequency_cm-1": 14, "speed_km_per_s": 2.9, "lifetime_ps": 150, "percent_of_heat": 6.1}, {"branch": 3, "at": "q = (1/9, 0, 1/15)", "equivalent_wavevectors": 8, "frequency_cm-1": 23, "speed_km_per_s": 3.0, "lifetime_ps": 36, "percent_of_heat": 5.4}, {"branch": 3, "at": "q = (1/9, 0, 0)", "equivalent_wavevectors": 4, "frequency_cm-1": 16, "speed_km_per_s": 2.9, "lifetime_ps": 61, "percent_of_heat": 5.4}, {"branch": 1, "at": "q = (1/9, 0, 0)", "equivalent_wavevectors": 4, "frequency_cm-1": 10, "speed_km_per_s": 1.8, "lifetime_ps": 100, "percent_of_heat": 3.6}, {"branch": 1, "at": "q = (1/9, 0, 1/15)", "equivalent_wavevectors": 8, "frequency_cm-1": 10, "speed_km_per_s": 1.4, "lifetime_ps": 110, "percent_of_heat": 3.4}, {"branch": 1, "at": "q = (0, 0, 1/15)", "equivalent_wavevectors": 2, "frequency_cm-1": 9, "speed_km_per_s": 1.9, "lifetime_ps": 140, "percent_of_heat": 2.3}, {"branch": 2, "at": "q = (0, 0, 1/15)", "equivalent_wavevectors": 2, "frequency_cm-1": 9, "speed_km_per_s": 1.9, "lifetime_ps": 140, "percent_of_heat": 2.3}, {"branch": 2, "at": "q = (1/9, 0, 1/15)", "equivalent_wavevectors": 8, "frequency_cm-1": 15, "speed_km_per_s": 1.9, "lifetime_ps": 30, "percent_of_heat": 2.0}], "heat_capacity_weighted_anharmonic_linewidth_percent_of_frequency": 4.8, "cubic_forces_at_classical_thermal_displacements_percent_of_harmonic": 23, "four_phonon_percent_of_heat_carrying_phonons_scattering": 12, "tunnelling_percent_of_conductivity": 12}, "structure": {"cell": {"a": 7.056, "c": 4.588}, "sites": [["Ag", "2a", 0, 0, 0], ["Er", "2c", 0, 0.5, 0.1968], ["Te", "4e", 0.2026, 0.7026, 0.7096]], "relaxed_in": "r²SCAN+rVV10", "starting_structure": "a calculated one from the Materials Project"}, "ground_state": {"method": "r²SCAN+rVV10", "program": "our DFT code", "energy_above_hull_meV_per_atom": 0, "magnetic_order_without_4f_moments": "none"}, "notes_on_the_results": {"notes": ["The conductivity would be 13% higher without four-phonon scattering, and unchanged in the relaxation-time approximation.", "Our own correction for the longest sound waves, which phono3py's mesh samples poorly, gives 13% of the conductivity.", "The grains' walls are taken to scatter every phonon. The conductivity in grains includes 0.15 W/(m K) of tunnelling, which was calculated again with the walls' scattering added to the modes' widths. The values by axis within one grain include tunnelling.", "Tunnelling isn't calculated again for the mean values without four-phonon scattering and with one isotope of each element, but is held at 0.15 W/(m K).", "By the fitted force constants, the lowest optical mode at Γ is 38 cm⁻¹, moving the atoms mostly perpendicular to c, with 42% of its kinetic energy on Ag, 30% on Er and 29% on Te; and the lowest mode of the waves that double the cell, at A, is 30 cm⁻¹, with 46% of its kinetic energy on Te, 33% on Er and 22% on Ag. Under 40 cm⁻¹ the fit can be off by tens of cm⁻¹, and can hide a weak instability. A mode can be low because its atoms are heavy, so these shares needn't show which atom is held most loosely.", "At 300 K its phonons are strongly damped. Heat then also shifts their frequencies, which is left out, and can change the value by a third or more.", "A separate calculation of its harmonic spectrum, by frozen waves, found no imaginary mode at its own wavevectors."]}, "run_times": {"this_property": ["Drawing of randomly displaced supercells: 1 s on 4 vCPUs (AMD EPYC).", "Our DFT code, r²SCAN+rVV10 single point, 70 runs: from 7 s (40 atoms, 4 k-points) to 58 s (40 atoms, 18 k-points) on 16 vCPUs, summing to 20 min.", "Our DFT code, r²SCAN+rVV10 single point, 74 runs: from 12 s (24 atoms, 2×2×2 k-mesh) to 2.4 min (40 atoms, 2×2×2 k-mesh) on 4 vCPUs, summing to 54 min.", "Our DFT code, r²SCAN DFPT permittivity and Born charges with their ground state (8 atoms, 175 k-points, 1,400-point k-mesh for the field's response in a reduced basis): 2.1 min on 16 vCPUs (AMD EPYC).", "phono3py and FourPhonon, phonon Boltzmann transport with three-phonon scattering and randomly sampled four-phonon processes, after a fit of force constants to given forces (8 atoms, 1,215 three-phonon q-points): 2.3 min on 16 vCPUs (Intel Xeon).", "Together these used 10 vCPU-hours."]}}